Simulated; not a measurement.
{"material": "amorphous Si₇₁H₂₉ at 2.056 g/cm³", "family": "covalent amorphous films", "design": {"base": "Si", "second": "H", "second_percent": 29, "third": null, "third_percent": 0, "fourth": null, "fourth_percent": 0, "packing": 94}, "nominal_atomic_percent": {"H": 29.0, "Si": 71.0}, "method": "One cell of this glass, which learned potentials quenched from the melt and DFT then relaxed. One cell's values scatter about the glass's. Springs hindered gas molecules from forming while it was hot, and where there is Si they also hinder any O from bonding to C or H. The density is an input. So fast a quench leaves far more dangling bonds than a real film has, and the composition may really crystallise or unmix. VASP then calculated the cells in r²SCAN+rVV10 at one k-point, without spin. A cell counts as relaxed if no force is over 0.15 eV/Å. A learned potential proposes how the ions follow a strain or a field, and directions in which it slides are pinned. That can leave one cell's modulus a fifth too high. The moduli are Voigt's averages, an upper bound. Neighbours are counted within 0.4 Å of the sum of their covalent radii but not across four-membered rings, and their means are over the atoms other than hydrogen. The mean bond length averages each kind of bond's median, and leaves out bonds to hydrogen. The formation energy is from the elements' crystals and molecules, whose runs had their own cutoff and k-meshes, with no correction. The electrons' responses are plain r²SCAN's. The spectrum is of independent electrons on a finer mesh, with the empty bands raised by HSE06's shift. The index is at 633 nm, from ε∞ in a finite field, with that spectrum's dispersion. A defect's absorption can pull a cell's index below √ε∞.", "check_against_measurements": {"summary": "Against measurements on deposited films, at their measured densities, this method's mean error, and its root-mean-square error in a change, were: Young's modulus 15% high and 31% (9 cases, and 4 with no value); index 31% high and 76% (10 cases, and 7 with no value); dielectric constant κ 4% low and 23% (13 cases, and 1 with no value). Over amorphous materials of all sorts, they were 1% high and 2% for 50 bond lengths, and 1% high and 13% for 53 coordination numbers. The index did no better than predicting no change. No formation energy or thermal conductivity was compared.", "properties": {"Young's modulus": {"bar": "missed, with an error in a change of 31%, against a bar of 22% and 143% for predicting no change", "least_change_taken_as_resolved": "37%"}, "dielectric constant κ": {"bar": "missed, with an error in a change of 23%, against a bar of 15% and 40% for predicting no change", "least_change_taken_as_resolved": "27%"}, "mean bond length": {"bar": "missed, with an error in a change of 2.7% among films, against a bar of 2% and 22% for predicting no change", "least_change_taken_as_resolved": "4%"}, "mean coordination number": {"bar": "missed, with an error in a change of 13% (15% among films), against a bar of 10% and 69% for predicting no change", "least_change_taken_as_resolved": "17%"}}, "failed": {"refractive index": "an error in a change of 76%, against a bar of 3.5% and 18% for predicting no change"}}, "atoms_in_the_cell": {"H": 36, "Si": 88}, "density_g_per_cm3": 2.056, "youngs_modulus_gpa": 74.327, "mean_coordination": 4.0, "mean_bond_length_angstrom": 2.323, "formation_energy_ev_per_atom": 0.193, "pressure_gpa": 3.217, "bulk_modulus_gpa": 51.759, "shear_modulus_gpa": 29.479, "failures": [], "structure_from_the_learned_potential": {"cubic_cell_side_angstrom": 12.652, "positions_angstrom": {"H": [[2.816, 9.819, 10.61], [8.723, 1.483, 2.314], [2.256, 9.984, 12.625], [3.011, 2.998, 10.278], [8.692, 7.11, 11.177], [3.989, 1.976, 1.525], [5.458, 5.764, 1.346], [6.938, 3.16, 0.01], [3.905, 7.215, 2.021], [7.661, 12.146, 3.132], [4.14, 0.064, 12.31], [1.889, 1.029, 0.874], [2.444, 11.884, 1.813], [11.003, 11.492, 1.613], [5.034, 8.72, 1.03], [6.256, 1.222, 1.542], [1.546, 2.949, 12.358], [6.265, 0.608, 6.896], [3.898, 4.759, 8.922], [3.247, 4.404, 0.62], [6.859, 12.382, 9.002], [4.246, 7.018, 9.519], [3.678, 9.485, 2.893], [5.831, 10.419, 2.425], [8.905, 11.711, 1.909], [4.924, 8.811, 11.044], [6.716, 5.426, 11.905], [11.088, 7.035, 11.337], [6.862, 8.445, 12.256], [11.968, 0.722, 10.86], [3.144, 6.389, 11.958], [6.492, 6.505, 8.852], [7.141, 11.943, 1.072], [6.27, 3.466, 10.348], [3.726, 11.595, 3.462], [2.112, 12.027, 10.813]], "Si": [[2.663, 9.13, 7.141], [6.268, 7.62, 3.722], [9.206, 4.102, 5.578], [10.007, 8.93, 8.902], [0.972, 9.777, 5.724], [7.801, 9.51, 9.324], [5.852, 7.534, 6.071], [3.453, 3.929, 4.393], [11.048, 0.478, 12.008], [5.149, 1.688, 2.409], [9.866, 4.312, 3.364], [12.443, 7.884, 6.449], [8.491, 5.315, 1.714], [6.664, 2.591, 9.208], [5.544, 0.576, 9.434], [12.127, 4.987, 3.44], [9.381, 3.987, 10.886], [10.818, 12.059, 5.423], [4.421, 10.226, 8.136], [1.869, 2.304, 9.612], [11.93, 9.753, 11.906], [0.151, 11.771, 6.539], [9.948, 7.159, 10.386], [6.436, 9.405, 7.367], [11.45, 3.898, 11.903], [10.174, 7.83, 6.857], [7.353, 0.889, 5.904], [9.381, 9.005, 5.096], [0.885, 8.287, 2.171], [4.272, 10.003, 10.445], [12.298, 5.037, 8.893], [3.877, 2.996, 6.458], [0.086, 4.207, 6.822], [12.126, 11.616, 0.633], [8.905, 0.102, 11.124], [3.864, 12.438, 8.088], [9.83, 9.134, 0.149], [7.773, 9.484, 11.704], [5.071, 12.035, 11.368], [0.493, 10.103, 3.515], [8.391, 8.426, 3.154], [4.684, 12.603, 3.968], [10.852, 10.316, 3.917], [0.799, 8.578, 8.467], [2.047, 4.906, 1.344], [6.837, 11.941, 4.337], [5.052, 9.158, 2.443], [11.924, 10.096, 9.564], [1.27, 8.871, 12.645], [12.364, 12.243, 8.725], [9.68, 7.277, 1.566], [0.748, 1.249, 3.755], [7.108, 3.131, 5.42], [12.395, 3.031, 9.988], [1.556, 0.852, 5.876], [1.071, 2.261, 0.936], [1.415, 3.413, 3.068], [7.692, 4.412, 12.384], [2.663, 6.057, 4.767], [10.012, 2.14, 2.67], [5.65, 3.631, 3.594], [6.743, 5.947, 7.49], [7.804, 10.513, 5.89], [9.397, 10.33, 2.102], [8.475, 11.683, 9.097], [7.157, 11.664, 12.279], [8.931, 2.019, 9.788], [11.22, 1.417, 4.481], [10.968, 2.763, 6.395], [6.329, 5.592, 2.545], [1.771, 2.722, 7.319], [3.832, 0.723, 5.979], [3.634, 7.12, 6.541], [9.021, 5.825, 7.113], [2.6, 6.827, 2.602], [1.062, 12.02, 2.325], [1.762, 6.866, 11.648], [9.016, 12.255, 6.891], [0.195, 5.565, 0.106], [10.014, 5.3, 9.107], [1.288, 6.572, 9.445], [0.425, 5.912, 5.346], [3.419, 6.136, 8.648], [11.903, 6.69, 1.897], [1.913, 0.028, 9.486], [10.996, 1.669, 8.577], [5.947, 3.762, 7.303], [11.387, 2.225, 0.797]]}}, "structure_relaxed_by_dft": {"cubic_cell_side_angstrom": 12.652, "positions_angstrom": {"H": [[2.787, 9.754, 10.593], [8.677, 1.519, 2.309], [2.267, 9.989, 12.644], [3.008, 3.047, 10.247], [8.735, 7.11, 11.212], [3.964, 1.95, 1.538], [5.417, 5.762, 1.342], [6.975, 3.107, 0.036], [3.94, 7.295, 2.036], [7.713, 12.183, 3.169], [4.106, 12.624, 12.406], [1.83, 0.999, 0.802], [2.501, 11.9, 1.797], [11.052, 11.469, 1.658], [5.043, 8.736, 1.017], [6.24, 1.175, 1.532], [1.496, 2.976, 12.306], [6.238, 0.584, 6.929], [3.886, 4.792, 8.947], [3.277, 4.408, 0.626], [6.762, 12.327, 9.078], [4.174, 7.101, 9.494], [3.672, 9.536, 2.876], [5.846, 10.465, 2.425], [8.939, 11.738, 1.885], [4.938, 8.786, 11.02], [6.708, 5.385, 11.91], [11.146, 7.012, 11.329], [6.912, 8.389, 12.262], [11.933, 0.717, 10.847], [3.171, 6.391, 11.917], [6.48, 6.538, 8.859], [7.115, 11.898, 1.081], [6.27, 3.496, 10.362], [3.729, 11.586, 3.515], [2.142, 12.022, 10.813]], "Si": [[2.66, 9.134, 7.14], [6.259, 7.629, 3.711], [9.187, 4.083, 5.586], [10.025, 8.909, 8.88], [0.979, 9.799, 5.7], [7.823, 9.469, 9.299], [5.857, 7.541, 6.062], [3.424, 3.887, 4.376], [11.028, 0.47, 12.012], [5.142, 1.669, 2.408], [9.842, 4.343, 3.373], [12.454, 7.889, 6.428], [8.472, 5.334, 1.724], [6.651, 2.59, 9.235], [5.505, 0.58, 9.492], [12.12, 4.957, 3.427], [9.392, 3.966, 10.896], [10.814, 12.076, 5.395], [4.426, 10.243, 8.136], [1.871, 2.319, 9.61], [11.949, 9.753, 11.892], [0.152, 11.783, 6.532], [9.983, 7.157, 10.399], [6.441, 9.417, 7.36], [11.47, 3.921, 11.917], [10.184, 7.802, 6.842], [7.343, 0.894, 5.958], [9.397, 9.006, 5.093], [0.886, 8.28, 2.186], [4.246, 9.972, 10.444], [12.271, 5.028, 8.885], [3.875, 3.028, 6.464], [0.079, 4.222, 6.807], [12.135, 11.61, 0.629], [8.9, 0.053, 11.122], [3.855, 12.454, 8.102], [9.848, 9.147, 0.156], [7.781, 9.458, 11.686], [5.025, 12.005, 11.407], [0.524, 10.129, 3.494], [8.384, 8.421, 3.155], [4.703, 12.597, 3.996], [10.874, 10.32, 3.906], [0.794, 8.58, 8.458], [2.097, 4.936, 1.373], [6.865, 11.954, 4.358], [5.053, 9.201, 2.433], [11.926, 10.112, 9.543], [1.285, 8.865, 12.65], [12.374, 12.266, 8.722], [9.689, 7.286, 1.56], [0.759, 1.243, 3.755], [7.083, 3.125, 5.435], [12.389, 3.03, 9.999], [1.573, 0.841, 5.874], [1.038, 2.257, 0.878], [1.368, 3.4, 2.988], [7.698, 4.383, 12.398], [2.688, 6.037, 4.75], [9.979, 2.164, 2.651], [5.631, 3.626, 3.6], [6.736, 5.955, 7.504], [7.846, 10.53, 5.908], [9.389, 10.344, 2.11], [8.536, 11.644, 9.092], [7.143, 11.627, 12.279], [8.915, 1.989, 9.808], [11.219, 1.427, 4.442], [10.972, 2.75, 6.38], [6.302, 5.593, 2.535], [1.754, 2.725, 7.304], [3.858, 0.749, 5.998], [3.629, 7.121, 6.527], [9.012, 5.81, 7.119], [2.643, 6.861, 2.6], [1.101, 12.037, 2.28], [1.782, 6.868, 11.633], [9.049, 12.289, 6.925], [0.227, 5.582, 0.12], [9.991, 5.295, 9.114], [1.245, 6.572, 9.44], [0.44, 5.918, 5.319], [3.386, 6.16, 8.64], [11.905, 6.682, 1.908], [1.922, 0.038, 9.492], [10.991, 1.667, 8.576], [5.938, 3.77, 7.332], [11.366, 2.224, 0.782]]}}, "run_times": ["melt and quenches on learned NEPs in LAMMPS, and an anneal on PET-MAD-S 1.6, 6 runs (124 to 125 atoms): 4,542 to 4,705 s each on 4 vCPUs (AMD EPYC).", "r²SCAN+rVV10 relaxation in VASP, 6 runs (124 to 125 atoms): 223 to 797 s each on 16 vCPUs (AMD EPYC, Intel Xeon).", "r²SCAN response to a field in VASP, 2 runs (124 to 125 atoms): 682 to 684 s each on 16 vCPUs (Intel Xeon).", "r²SCAN+rVV10 force constants in VASP, 2 runs (124 to 125 atoms): 306 to 442 s each on 16 vCPUs (AMD EPYC, Intel Xeon).", "r²SCAN+rVV10 elastic constants in VASP, 6 runs (124 to 125 atoms): 643 to 1,223 s each on 16 vCPUs (AMD EPYC).", "HSE06 levels in VASP, 4 runs (124 to 125 atoms): 54 to 382 s each on 16 vCPUs (AMD EPYC, Intel Xeon).", "r²SCAN optical spectrum in VASP, 4 runs (124 to 125 atoms): 238 to 721 s each on 16 vCPUs (AMD EPYC, Intel Xeon).", "r²SCAN response to a field in VASP, with no result, 2 runs: 54 to 68 s each on 16 vCPUs (AMD EPYC)."]}